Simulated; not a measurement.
{"formula": "C7H5Cl3O", "space_group": "P2_1/c", "property": "electric field gradients and quadrupole couplings", "method": {"name": "r²SCAN+rVV10", "program": "dft", "known_error": "In our tests on 74 crystals, 83 quadrupole couplings of various elements lay typically 10% from the measured ones, and within 25% four times in five, though small ones can be far off."}, "notes": ["The gradients are for atoms at rest. Vzz is the tensor's principal value of largest size. A coupling is the size of eQVzz/h, for the isotope's tabulated quadrupole moment Q (Stone, IAEA, INDC(NDS)-0833, 2021). A site's number counts its element's sites in the structure's order.", "Our tests had no ²H. Where water or a CH₃, NH₃ or NH₄ group turns, a measured coupling is an average, and can be far smaller.", "The remaining notes are on the crystal's structure and ground state.", "In a crystal of molecules, the gap in r²SCAN+rVV10 was typically 35 to 45% narrower than by G₀W₀ in our tests."], "caution": "Some of these results are doubtful; see the notes after them.", "structure": {"cell": {"a": 14.618, "b": 3.904, "c": 16.012, "beta": 119.75}, "sites": [["C", "4e", 0.0266, 0.193, 0.1129], ["C", "4e", 0.2099, 0.091, 0.1944], ["C", "4e", 0.2518, 0.0245, 0.2926], ["C", "4e", 0.2745, 0.2375, 0.6665], ["C", "4e", 0.3532, 0.1209, 0.3607], ["C", "4e", 0.3764, 0.1381, 0.7328], ["C", "4e", 0.4141, 0.2109, 0.8292], ["H", "4e", 0.0274, 0.2351, 0.1807], ["H", "4e", 0.0445, 0.5573, 0.4379], ["H", "4e", 0.0319, 0.0619, 0.583], ["H", "4e", 0.3835, 0.0642, 0.436], ["H", "4e", 0.4242, 0.004, 0.7091], ["O", "4e", 0.1135, 0.5235, 0.6281], ["Cl", "4e", 0.1741, 0.684, 0.83], ["Cl", "4e", 0.2262, 0.145, 0.5466], ["Cl", "4e", 0.4585, 0.5864, 0.5879]], "relaxed_in": "r²SCAN+rVV10", "starting_structure": "a measured one from the Crystallography Open Database"}, "values": {"sites": {"C1": {"Vzz_1e21_V_per_m2": 5.05, "asymmetry": 0.07}, "C2": {"Vzz_1e21_V_per_m2": -2.14, "asymmetry": 0.69}, "C3": {"Vzz_1e21_V_per_m2": -3.11, "asymmetry": 0.91}, "C4": {"Vzz_1e21_V_per_m2": -3.07, "asymmetry": 0.79}, "C5": {"Vzz_1e21_V_per_m2": 1.97, "asymmetry": 0.36}, "C6": {"Vzz_1e21_V_per_m2": 1.96, "asymmetry": 0.3}, "C7": {"Vzz_1e21_V_per_m2": -3.27, "asymmetry": 0.79}, "H1": {"Vzz_1e21_V_per_m2": 2.71, "asymmetry": 0.1, "isotope": "2H", "quadrupole_coupling_size_MHz": 0.187, "highest_NQR_line_MHz": 0.145}, "H2": {"Vzz_1e21_V_per_m2": 2.73, "asymmetry": 0.1, "isotope": "2H", "quadrupole_coupling_size_MHz": 0.189, "highest_NQR_line_MHz": 0.146}, "H3": {"Vzz_1e21_V_per_m2": 2.7, "asymmetry": 0.1, "isotope": "2H", "quadrupole_coupling_size_MHz": 0.187, "highest_NQR_line_MHz": 0.145}, "H4": {"Vzz_1e21_V_per_m2": 2.85, "asymmetry": 0.08, "isotope": "2H", "quadrupole_coupling_size_MHz": 0.197, "highest_NQR_line_MHz": 0.152}, "H5": {"Vzz_1e21_V_per_m2": 2.88, "asymmetry": 0.08, "isotope": "2H", "quadrupole_coupling_size_MHz": 0.199, "highest_NQR_line_MHz": 0.153}, "O": {"Vzz_1e21_V_per_m2": -20.2, "asymmetry": 0.86, "isotope": "17O", "quadrupole_coupling_size_MHz": 12.5, "highest_NQR_line_MHz": 3.38}, "Cl1": {"Vzz_1e21_V_per_m2": 36.0, "asymmetry": 0.14, "Vzz_axis": "towards a neighbouring C", "isotope": "35Cl", "quadrupole_coupling_size_MHz": 71.2, "highest_NQR_line_MHz": 35.7}, "Cl2": {"Vzz_1e21_V_per_m2": 36.4, "asymmetry": 0.14, "Vzz_axis": "towards a neighbouring C", "isotope": "35Cl", "quadrupole_coupling_size_MHz": 72.0, "highest_NQR_line_MHz": 36.1}, "Cl3": {"Vzz_1e21_V_per_m2": 35.6, "asymmetry": 0.11, "Vzz_axis": "towards a neighbouring C", "isotope": "35Cl", "quadrupole_coupling_size_MHz": 70.3, "highest_NQR_line_MHz": 35.2}}}, "ground_state": {"method": "r²SCAN+rVV10", "program": "dft", "energy_above_hull_meV_per_atom": 279, "magnetic_order": "none"}, "notes_on_the_results": {"notes": ["By Löwdin's projections, Cl1's p orbital along the axis of Vzz holds 1.26 electrons, and the two across it 1.93 each on average; Cl2's p orbital along the axis of Vzz holds 1.26 electrons, and the two across it 1.93 each on average; Cl3's p orbital along the axis of Vzz holds 1.27 electrons, and the two across it 1.93 each on average. These counts move charge from anions to cations, so they compare only between sites with like neighbours, and to about 0.03 electron. In our tests such counts followed large changes of a gradient, but not always those of about 10%.", "Where the asymmetry is near 1, Vzz's sign and axis say little."]}, "run_times": {"this_property": ["r²SCAN+rVV10 single point with electric field gradients (64 atoms, 56 k-points): 14 s on 16 vCPUs (AMD EPYC).", "r²SCAN+rVV10 single point (64 atoms, 56 k-points): 31 s on 16 vCPUs (AMD EPYC).", "Together these used 12 vCPU-minutes."]}}